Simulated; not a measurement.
{"subject": "A step of wet etching: the Al–O bond of Al(OH)F(H₂O)–OAl(OH)₂(H₂O), attacked in water by F⁻, with 3 further water molecules", "context": "The cluster is a free molecule that stands for one site of Al₂O₃, with no lattice to hold it. A metal starts with at most four neighbours here, fewer than it has in many solids, and so may react far more easily than its film. Its levels include its uptake of water, which is taken to be fast, so they aren't like for like with a nonmetal's. It can take up only the case's own few waters, which it shares with any second metal, so it may still have too few. The etchant is met in ammonium fluoride and buffered HF. Clusters and etchants are crossed systematically, so this needn't be a workable etch, and one step's rate isn't a film's etch rate.", "cluster_smiles": "[OH][Al]([OH])(<-[OH2])[O:2][Al:1]([OH])(<-[OH2])[F]", "etchant_smiles": "[F-:3]", "numbered_atoms": "1 is the centre, 2 leaves it, and 3 or an atom like it attacks. Protons on N, O, S and halogens are free to move, so the names are of the starting forms.", "total_charge": -1, "method": {"search": "A learned potential (OrbMol-v2), with a correction for the solvent that we fitted to DFT, searched at random for the complexes, intermediates and saddles, with protons passing directly or by way of the other molecules. It kept only paths on which the named etchant breaks the named bond, though a water may bind the centre too, and which leave the cluster's other bonds whole. So an attack by another of the molecules, on another bond or on a capping group may be faster. It also left out structures with a further bridge to a metal, which can be much lower. Most of that search ran on a quicker network that we taught to copy the potential, which then refined the lowest. A second search tried more of the waters on each metal, and other ways of sharing them and their protons, at the minima and saddles of the likelier paths, and a third did so again at those that then seemed to decide the barrier. DFT converged those that seemed clearly lower, and ωB97M-V chose among them. B3LYP-D4 binds each of a metal's ligands about 10 kJ/mol more weakly than ωB97M-V. That, and its liking for H₃O⁺, were then allowed for in choosing those forms, the paths and the side wells. All structures are closed shells, so no path by way of radicals, or of the solid's own electrons and holes, was searched.", "structures_and_vibrations": "B3LYP-D4 in PySCF, in a C-PCM continuum of water with SMD's radii (but at least 2 Å for metals), then converged the lowest candidates, followed each saddle downhill to both its ends by relaxations in short steps, and gave the vibrations, by differences of its forces. Its basis is def2-SVP on H to F, and def2-TZVP on heavier atoms without the main groups' f functions, with diffuse functions on N, chalcogens and halogens. Every structure, vibration and energy here is from DFT or beyond. ", "energies": "Final energies are single points by PySCF, in the def2-TZVPD basis with density fitting, in SMD's continuum of water at 25 °C, with SMD18's radii for Br and I and at least 2 Å for each metal. Elements past Kr have def2's scalar-relativistic core potentials, and there is no other relativity, no spin–orbit coupling and no counterpoise correction. The second continuum is C-PCM, with 1.2 times the van der Waals radii (1.32 Å for H, and at least 2.4 Å for metals) and no surface tensions. The values in a vacuum are on the same structures. There most ions with two or more negative charges don't bind their last electrons, which only the basis holds in. CCSD(T) is a composite estimate of its basis limit in a vacuum, with ωB97M-V's solvation energy added: Hartree–Fock in quadruple zeta, MP2's correlation extrapolated from triple and quadruple zeta (both by PySCF), and Psi4's DLPNO-CCSD(T) less its local MP2 in triple zeta, with its normal cut-offs, but for a tight one on pairs and looser ones on triples. The bases are jun-cc-pV(n+d)Z for H, B to F and Al to Cl, cc-pwCVnZ for the d block, and aug-cc-pwCVnZ less its highest diffuse shell for the heavier p block, with core potentials from Cu on. The d block's outer cores and the heavier p block's d shells are correlated, and other cores are frozen. On 14 small reactions of ours, the local approximation was 0.014 eV (0.6% of their mean size) from canonical CCSD(T) on average, and at most 0.04 eV (3%), and bound every complex a little too weakly.", "charges_and_bond_orders": "Charges, Wiberg's bond orders (both in intrinsic atomic orbitals) and frontier levels are ωB97M-V's in SMD. Atoms are numbered by their lines in that point's own structure, and angles are in degrees.", "free_energies": "A free energy adds to each method's energy the zero-point and thermal terms of a rigid rotor and harmonic oscillator, with Grimme's free-rotor entropy for soft modes, at 1 mol/L. Each state is the lowest arrangement that was found for it, with no symmetry number or entropy of conformers, so values are for one bond. Changes of conformer and of hydrogen bonds, the moves of protons away from an intermediate's centre or within the reactants' and products' complexes, and a metal's uptake of water are all taken to be fast.", "barriers_and_rates": "The barrier is the largest rise in free energy along the path, from the separate reactants, their complex, or any intermediate that is reached before that rise's top. B3LYP-D4, with estimated thermal terms, judges which minima off the path are so reached. But where such a minimum seemed deep enough to raise the barrier, and its way in lay within about 30 kJ/mol of that top, ωB97M-V at 25 °C settles it for all methods. Every method's barrier is along the path that is lowest by ωB97M-V, which needn't be its own lowest. Rates are Eyring's, with no tunnelling or recrossing. The continuum is that of pure water at 25 °C at every temperature, which is a rough stand-in for a hot or concentrated bath, and its own entropy is counted in the energy. Bringing molecules together costs a gas's entropy here, so a barrier from the separate reactants probably grows too fast with temperature, by roughly 15 kJ/mol in 100 K, and these rates give no reliable activation energy."}, "known_errors": "These calculations missed their check against measurements, in every method. On 31 measured rates of molecules in water, ωB97M-V's barriers are 13 kJ/mol (17%) off on average, which is over a hundredfold in rate. It orders 49 of 53 clearly different pairs of molecules' rates rightly, but its differences are about as far off as the measured ones are large. Against 19 etch rates of Si, Ge and their compounds, each taken as one site's barrier, it's 27 kJ/mol (30%) off, and orders only 16 of 21 clear pairs rightly, so it doesn't predict selectivities. Its 22 activation energies are 30 kJ/mol (51%) too low on average. No molecule tested an oxidation, fluoride's attack on Si, or any bond of Si or Ge but Si–O, and nothing tested HfO₂, ZrO₂, a low-k film or any III–V compound but AlN. For metals, ωB97M-V's barriers are 15 kJ/mol (29%) too low on average for eight exchanges on dissolved Al and Ga. Against nine etch rates of metals' oxides they are 44 (54%) too low, and order only 8 of 14 clear pairs rightly. In our own tests, three new searches in place of the one, with an earlier and less thorough way of following them up, moved 102 barriers by 4 kJ/mol (6%) on average, 13 of them by over 10, and by at most 26. Converging and vibrating the structures again in a triple-zeta basis on every atom moved 21 smaller cases' barriers by 1.2 kJ/mol (1.4%) on average, and by at most 4. The forces leave out the grid's response. Adding it, on a finer grid, moved 34 structures' free energies by 0.3 kJ/mol on average (0.4% of a typical barrier), and by at most 3.", "separate_reactants": {"about": "The zero of every level is the cluster alone at 1 mol/L, and the etchant together with its waters at 1 mol/L, each in the continuum. The cluster's form has OH(Al) and OH(Al)(Al) in place of the named form's O(Al)(Al) and OH₂(Al), since none was found that is clearly lower by ωB97M-V. Its metal has taken up no more water there, so the other levels include any that it then binds.", "cluster": {"centre": "Al6", "centre's_charge": 1.63, "centre's_neighbours": [{"atoms": "Al6–O5", "group": "OH(Al), which leaves", "length_ang": 1.831, "bond_order": 0.42, "charge": -0.9, "hydrogen_bonds_accepted": 0}, {"atoms": "Al6–O7", "group": "OH", "length_ang": 1.731, "bond_order": 0.67, "charge": -0.99, "hydrogen_bonds_accepted": 0, "angle_from_the_leaving_atom": 112}, {"atoms": "Al6–O8", "group": "OH", "length_ang": 1.767, "bond_order": 0.54, "charge": -0.9, "hydrogen_bonds_accepted": 1, "angle_from_the_leaving_atom": 100}, {"atoms": "Al6–F9", "group": "F", "length_ang": 1.7, "bond_order": 0.56, "charge": -0.66, "hydrogen_bonds_accepted": 0, "angle_from_the_leaving_atom": 107}], "highest_filled_eV": -11.064, "lowest_empty_eV": 0.418}, "etchant_with_its_waters": {"molecules": "F⁻ + 3 H₂O", "highest_filled_eV": -11.043, "imaginary_modes_counted_as_real_per_cm": ["44i"]}}, "mechanism": "binding first: the metal takes a new group, beside its waters or in place of one, and the bond breaks afterwards", "lowest_path_found": [{"point": "the reactants' complex", "molecules": "Al₂H₆O₆F⁻ + HF + 3 H₂O", "free_energy_at_25_C_kJ_per_mol": {"ωB97M-V": -5.1, "PBE0-D3(BJ)": -10.1, "r²SCAN-D4": -15.7, "LC-ωPBE-D3(BJ)": 0.6, "ωB97M-V in C-PCM": -28.1}, "energy_without_thermal_terms_by_ωB97M-V_kJ_per_mol": -86.8, "centre": "Al6", "centre's_charge": 1.57, "centre's_neighbours": [{"atoms": "Al6–O5", "group": "OH(Al), which leaves", "length_ang": 1.812, "bond_order": 0.44, "charge": -0.92, "hydrogen_bonds_accepted": 0}, {"atoms": "Al6–O7", "group": "OH", "length_ang": 1.751, "bond_order": 0.61, "charge": -0.95, "hydrogen_bonds_accepted": 1, "angle_from_the_leaving_atom": 109}, {"atoms": "Al6–O8", "group": "OH", "length_ang": 1.748, "bond_order": 0.61, "charge": -0.97, "hydrogen_bonds_accepted": 1, "angle_from_the_leaving_atom": 111}, {"atoms": "Al6–F9", "group": "F", "length_ang": 1.71, "bond_order": 0.56, "charge": -0.66, "hydrogen_bonds_accepted": 0, "angle_from_the_leaving_atom": 105}]}, {"point": "saddle 1", "what": "Between the two ends of its descents, Al6–F10 forms and H17 moves from F10 to O4.", "unstable_mode_per_cm": "154i", "that_mode_mostly_changes": ["Al6–F10", "O4–H17", "F10–H17"], "free_energy_at_25_C_kJ_per_mol": {"ωB97M-V": 4.1, "PBE0-D3(BJ)": 3.5, "r²SCAN-D4": -5.9, "LC-ωPBE-D3(BJ)": 10.3, "ωB97M-V in C-PCM": -16.6}, "energy_without_thermal_terms_by_ωB97M-V_kJ_per_mol": -71.5, "centre": "Al6", "centre's_charge": 1.53, "centre's_neighbours": [{"atoms": "Al6–O5", "group": "OH(Al), which leaves", "length_ang": 1.825, "bond_order": 0.43, "charge": -0.92, "hydrogen_bonds_accepted": 0}, {"atoms": "Al6–O7", "group": "OH", "length_ang": 1.767, "bond_order": 0.59, "charge": -0.94, "hydrogen_bonds_accepted": 1, "angle_from_the_leaving_atom": 114}, {"atoms": "Al6–O8", "group": "OH", "length_ang": 1.76, "bond_order": 0.6, "charge": -0.95, "hydrogen_bonds_accepted": 1, "angle_from_the_leaving_atom": 114}, {"atoms": "Al6–F9", "group": "F", "length_ang": 1.735, "bond_order": 0.51, "charge": -0.69, "hydrogen_bonds_accepted": 0, "angle_from_the_leaving_atom": 99}, {"atoms": "Al6–F10", "group": "F", "length_ang": 2.416, "bond_order": 0.16, "charge": -0.59, "hydrogen_bonds_accepted": 1, "angle_from_the_leaving_atom": 83}], "other_changing_bonds": [{"atoms": "O4–H17", "length_ang": 1.203, "bond_order": 0.41}, {"atoms": "F10–H17", "length_ang": 1.14, "bond_order": 0.4}]}, {"point": "intermediate 1", "what": "an intermediate with the bond whole, and a new group other than water on the metal", "molecules": "Al₂H₅O₅F₂⁻ + 4 H₂O", "free_energy_at_25_C_kJ_per_mol": {"ωB97M-V": -40.9, "PBE0-D3(BJ)": -43.0, "r²SCAN-D4": -48.0, "LC-ωPBE-D3(BJ)": -30.7, "ωB97M-V in C-PCM": -66.0}, "energy_without_thermal_terms_by_ωB97M-V_kJ_per_mol": -127.8, "centre": "Al6", "centre's_charge": 1.64, "centre's_neighbours": [{"atoms": "Al6–O5", "group": "OH(Al), which leaves", "length_ang": 1.785, "bond_order": 0.47, "charge": -0.93, "hydrogen_bonds_accepted": 0}, {"atoms": "Al6–O7", "group": "OH", "length_ang": 1.745, "bond_order": 0.61, "charge": -0.94, "hydrogen_bonds_accepted": 1, "angle_from_the_leaving_atom": 107}, {"atoms": "Al6–F9", "group": "F", "length_ang": 1.703, "bond_order": 0.56, "charge": -0.66, "hydrogen_bonds_accepted": 0, "angle_from_the_leaving_atom": 109}, {"atoms": "Al6–F10", "group": "F", "length_ang": 1.705, "bond_order": 0.54, "charge": -0.66, "hydrogen_bonds_accepted": 0, "angle_from_the_leaving_atom": 105}]}, {"point": "saddle 2", "what": "Between the two ends of its descents, Al6–O5 breaks.", "unstable_mode_per_cm": "97i", "that_mode_mostly_changes": ["O5–Al6"], "free_energy_at_25_C_kJ_per_mol": {"ωB97M-V": -13.1, "PBE0-D3(BJ)": -14.8, "r²SCAN-D4": -21.3, "LC-ωPBE-D3(BJ)": -5.1, "ωB97M-V in C-PCM": -43.1}, "energy_without_thermal_terms_by_ωB97M-V_kJ_per_mol": -92.7, "centre": "Al6", "centre's_charge": 1.56, "centre's_neighbours": [{"atoms": "Al6–O5", "group": "OH(Al), which leaves", "length_ang": 2.662, "bond_order": 0.12, "charge": -0.93, "hydrogen_bonds_accepted": 0}, {"atoms": "Al6–O7", "group": "OH", "length_ang": 1.765, "bond_order": 0.57, "charge": -0.95, "hydrogen_bonds_accepted": 1, "angle_from_the_leaving_atom": 75}, {"atoms": "Al6–O8", "group": "OH", "length_ang": 1.778, "bond_order": 0.54, "charge": -0.92, "hydrogen_bonds_accepted": 1, "angle_from_the_leaving_atom": 79}, {"atoms": "Al6–F9", "group": "F", "length_ang": 1.733, "bond_order": 0.52, "charge": -0.68, "hydrogen_bonds_accepted": 0, "angle_from_the_leaving_atom": 176}, {"atoms": "Al6–F10", "group": "F", "length_ang": 1.714, "bond_order": 0.54, "charge": -0.67, "hydrogen_bonds_accepted": 0, "angle_from_the_leaving_atom": 79}]}, {"point": "the products' complex", "molecules": "AlH₅O₄ + AlH₂O₂F₂⁻ + 3 H₂O", "free_energy_at_25_C_kJ_per_mol": {"ωB97M-V": -26.5, "PBE0-D3(BJ)": -30.8, "r²SCAN-D4": -35.4, "LC-ωPBE-D3(BJ)": -18.7, "ωB97M-V in C-PCM": -45.4}, "energy_without_thermal_terms_by_ωB97M-V_kJ_per_mol": -112.9, "centre": "Al6", "centre's_charge": 1.61, "centre's_neighbours": [{"atoms": "Al6–O5", "group": "OH(Al), which leaves", "length_ang": 3.693, "bond_order": 0, "charge": -0.97, "hydrogen_bonds_accepted": 1}, {"atoms": "Al6–O7", "group": "OH", "length_ang": 1.755, "bond_order": 0.57, "charge": -0.93, "hydrogen_bonds_accepted": 2}, {"atoms": "Al6–F9", "group": "F", "length_ang": 1.719, "bond_order": 0.52, "charge": -0.64, "hydrogen_bonds_accepted": 1}, {"atoms": "Al6–F10", "group": "F", "length_ang": 1.706, "bond_order": 0.56, "charge": -0.66, "hydrogen_bonds_accepted": 0}, {"atoms": "Al6–O13", "group": "OH", "length_ang": 1.76, "bond_order": 0.56, "charge": -0.92, "hydrogen_bonds_accepted": 1}]}], "barrier": {"at_25_C_kJ_per_mol": {"ωB97M-V": 27.7, "PBE0-D3(BJ)": 28.2, "r²SCAN-D4": 26.7, "LC-ωPBE-D3(BJ)": 25.6, "ωB97M-V in C-PCM": 22.9}, "range_over_the_methods_kJ_per_mol": 5.3, "that_range_as_percent_of_ωB97M-V's_barrier": 19, "by_ωB97M-V_it_runs": "from intermediate 1 to saddle 2", "its_parts_by_ωB97M-V_kJ_per_mol": {"energy_in_a_vacuum": 48.4, "the_continuum": -13.3, "zero_point_energy": -6.1, "thermal_enthalpy": -0.6, "minus_T_times_entropy": -0.7}, "the_same_rise_by_the_structures'_B3LYP-D4_kJ_per_mol": 28.3}, "rates": [{"celsius": 25, "barrier_by_ωB97M-V_kJ_per_mol": 27.7, "log10_of_the_rate_per_second_with_1_mol_per_L_of_etchant": {"ωB97M-V": 7.9, "PBE0-D3(BJ)": 7.9, "r²SCAN-D4": 8.1, "LC-ωPBE-D3(BJ)": 8.3, "ωB97M-V in C-PCM": 8.8}}, {"celsius": 80, "barrier_by_ωB97M-V_kJ_per_mol": 27.7, "log10_of_the_rate_per_second_with_1_mol_per_L_of_etchant": {"ωB97M-V": 8.8, "PBE0-D3(BJ)": 8.7, "r²SCAN-D4": 8.9, "LC-ωPBE-D3(BJ)": 9.1, "ωB97M-V in C-PCM": 9.5}}], "net_reaction": {"about": "That bond's reaction with the neutral reagent, between separate molecules in the continuum with no explicit water, each at 1 mol/L but for water, which is pure. The form of [OH][Al]([OH])(<-[OH2])[O][Al]([OH])(<-[OH2])[F] that is used has OH(Al) and OH(Al)(Al) in place of the named form's O(Al)(Al) and OH₂(Al), since none was found that is clearly lower by ωB97M-V. Against eight measured equilibria, ωB97M-V's net reactions are 28 kJ/mol (109%) too favourable for the four in which HF replaces a borate's OH, and 6 (47%) off on average for the rest. Against the NBS tables (Wagman et al., J. Phys. Chem. Ref. Data 11, Suppl. 2, 1982), ωB97M-V in SMD hydrates a lone HF 14 kJ/mol (43%) too weakly, and a water 4 kJ/mol (16%) too strongly, which by itself makes the side with HF too high.", "smiles": "F + [OH][Al]([OH])(<-[OH2])[O][Al]([OH])(<-[OH2])[F] >> [OH][Al](<-[OH2])([F])[F] + [OH][Al]([OH])([OH])<-[OH2]", "free_energy_at_25_C_kJ_per_mol": {"ωB97M-V": -19.5, "PBE0-D3(BJ)": -11.6, "r²SCAN-D4": -14.7, "LC-ωPBE-D3(BJ)": -15.4, "CCSD(T)": -21.8, "ωB97M-V in C-PCM": -7.1}, "energy_without_thermal_terms_by_ωB97M-V_kJ_per_mol": -2.6}, "starts_in_the_search": 10937, "series": ["M(OH)F(H₂O)–OM(OH)₂(H₂O), in which what changes is the element M", "Al(OH)F(H₂O)–OAl(OH)₂(H₂O) with each etchant"], "structures_ang": {"the separate cluster": ["O 0.188 0.718 1.629", "Al 0.192 -1.062 1.179", "O -1.092 -1.933 1.940", "O 1.684 -1.847 1.555", "O -0.029 -0.816 -0.615", "Al -0.517 0.610 -1.654", "O 0.521 0.800 -3.027", "O -0.513 1.889 -0.435", "F -2.091 0.299 -2.218", "H -0.220 1.012 2.460", "H -2.003 -1.649 1.789", "H 2.509 -1.476 1.215", "H 0.140 -1.624 -1.130", "H 1.460 0.973 -2.879", "H -0.104 1.355 0.838", "H -0.126 2.751 -0.647"], "the reactants' complex": ["O 1.118 0.685 2.515", "Al -0.287 1.110 1.504", "O -0.891 2.718 1.798", "O -1.542 -0.095 1.694", "O 0.269 0.934 -0.206", "Al 1.569 -0.121 -0.898", "O 1.246 -0.368 -2.602", "O 1.543 -1.704 -0.158", "F 3.033 0.706 -0.589", "F 2.091 -1.487 2.584", "O -1.698 1.407 -1.896", "O -1.169 -2.235 0.007", "O -1.411 -1.208 -2.576", "H 1.799 1.358 2.662", "H -0.283 3.463 1.705", "H -1.941 -0.233 2.563", "H 1.668 -0.526 2.567", "H 1.290 0.397 -3.191", "H 1.802 -1.752 0.781", "H -0.185 -2.161 -0.053", "H -2.517 1.588 -1.410", "H -0.460 1.172 -0.862", "H -1.424 -1.613 -1.674", "H -1.401 -1.504 0.631", "H -1.767 0.460 -2.189", "H -0.456 -0.992 -2.707"], "saddle 1": ["O -1.784 1.715 2.042", "Al -0.908 0.243 1.747", "O -1.822 -1.149 2.273", "O 0.706 0.155 2.540", "O -0.380 0.177 0.028", "Al 0.871 -0.757 -0.918", "O 1.984 0.269 -1.830", "O 1.322 -2.298 -0.197", "F -0.125 -1.309 -2.226", "F 2.324 -0.007 0.861", "O -1.609 1.803 -1.633", "O -0.832 -3.459 1.080", "O 0.592 2.124 -3.183", "H -1.429 2.543 1.691", "H -2.786 -1.107 2.211", "H 0.848 -0.417 3.309", "H 1.598 0.062 1.737", "H 2.658 0.698 -1.285", "H 1.989 -2.221 0.500", "H -0.055 -3.082 0.600", "H -0.855 1.990 -2.254", "H -0.896 0.802 -0.572", "H 0.484 1.808 -4.093", "H -1.231 -2.674 1.520", "H -1.819 2.654 -1.219", "H 1.155 1.435 -2.729"], "intermediate 1": ["O -2.375 2.026 -1.626", "Al -1.063 1.591 -0.553", "O -1.205 2.407 0.997", "O 0.557 1.851 -1.195", "O -1.126 -0.207 -0.300", "Al -1.354 -1.505 -1.504", "O 0.140 -2.402 -1.589", "O 0.823 1.437 2.584", "F -2.673 -2.478 -1.042", "F -1.746 -0.708 -2.960", "O -0.200 -1.062 1.986", "O 2.479 0.780 0.423", "O 1.870 -1.979 0.408", "H -2.488 1.450 -2.396", "H -2.063 2.383 1.442", "H 0.791 2.744 -1.481", "H 1.819 1.161 -0.212", "H 0.160 -3.263 -2.030", "H 0.591 -1.502 1.598", "H 0.086 1.861 2.078", "H -0.809 -0.529 0.611", "H 0.153 -0.215 2.356", "H 1.505 1.264 1.892", "H 2.333 -0.190 0.383", "H 2.506 -2.704 0.498", "H 1.288 -2.209 -0.367"], "saddle 2": ["O 1.141 -2.486 2.452", "Al 0.682 -1.025 1.610", "O 1.541 0.412 2.146", "O 1.058 -1.145 -0.178", "O -1.065 -0.904 1.533", "Al -2.491 -0.895 -0.715", "O -2.117 0.799 -0.392", "O -1.129 -1.932 -1.194", "F -3.432 -0.768 -2.165", "F -3.582 -1.654 0.368", "O 1.818 0.955 -1.488", "O 2.361 2.506 0.712", "O -0.623 1.833 -2.364", "H 2.071 -2.604 2.687", "H 1.826 0.448 3.069", "H 1.387 -0.322 -0.683", "H 0.228 -1.494 -0.681", "H -1.604 0.860 0.429", "H 0.963 1.289 -1.862", "H -1.113 -2.203 -2.123", "H -0.908 1.385 -3.175", "H 2.046 1.599 -0.773", "H -1.600 -1.099 2.312", "H 2.035 1.766 1.298", "H 1.714 3.219 0.820", "H -1.205 1.458 -1.644"], "the products' complex": ["O 0.516 -0.356 2.842", "Al 0.918 0.651 1.465", "O -0.686 1.301 0.810", "O 1.873 2.041 1.914", "O 1.676 -0.292 0.200", "Al -1.362 -1.548 -1.483", "O 0.011 -2.351 -0.742", "O -0.236 3.048 -1.098", "F -0.845 -0.525 -2.764", "F -2.461 -2.667 -2.155", "O 1.319 1.092 -2.145", "O -0.362 -2.835 1.977", "O -2.138 -0.502 -0.300", "H -0.025 0.024 3.548", "H -0.578 2.038 0.131", "H 2.208 2.609 1.207", "H -0.068 -1.967 2.342", "H 0.469 -3.049 -1.231", "H 0.592 0.549 -2.509", "H 0.294 3.808 -0.811", "H 1.170 -1.074 -0.113", "H 1.543 0.622 -1.299", "H 0.402 2.433 -1.551", "H -0.245 -2.726 1.007", "H -1.297 0.596 0.382", "H -2.689 -0.922 0.376"]}, "run_times": ["search by a learned potential (OrbMol-v2) plus a model of solvation (26 atoms): 494 s on 32 vCPUs (AMD EPYC).", "convergence of saddles, with the descents to their ends, by B3LYP-D4 in C-PCM water, in PySCF, 2 runs (26 atoms): 562 to 637 s each on 8 vCPUs (AMD EPYC).", "relaxation of the lowest candidates by B3LYP-D4 in C-PCM water, in PySCF, 7 runs (16 to 26 atoms): 153 to 484 s each on 8 vCPUs (AMD EPYC, Intel Xeon).", "search by a learned potential (OrbMol-v2) plus a model of solvation, 7 runs (10 to 26 atoms): 55 to 2,090 s each on 16 vCPUs (AMD EPYC, Intel Xeon).", "vibrations by B3LYP-D4 in C-PCM water, in PySCF, 7 runs (16 to 26 atoms): 199 to 1,093 s each on 16 vCPUs (AMD EPYC, Intel Xeon).", "def2-TZVPD single points in PySCF, in four functionals in SMD water, and in ωB97M-V also in C-PCM and a vacuum, 7 runs (26 atoms): 505 to 718 s each on 8 vCPUs (AMD EPYC, Intel Xeon).", "def2-TZVPD single points in PySCF, in four functionals in SMD water, and in ωB97M-V also in C-PCM and a vacuum, 6 runs (2 to 16 atoms): 11 to 351 s each on 4 vCPUs (AMD EPYC, Intel Xeon).", "relaxation of the lowest candidates by B3LYP-D4 in C-PCM water, in PySCF, 4 runs (2 to 10 atoms): 12 to 152 s each on 4 vCPUs (AMD EPYC, Intel Xeon).", "vibrations by B3LYP-D4 in C-PCM water, in PySCF, 4 runs (2 to 10 atoms): 7 to 184 s each on 4 vCPUs (AMD EPYC, Intel Xeon).", "search by a learned potential (OrbMol-v2) plus a model of solvation, 3 runs (2 to 10 atoms): 11 to 229 s each on 4 vCPUs (AMD EPYC)."]}